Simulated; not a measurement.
{"molecule": "Mo(EtCp)(CO)2(NO)", "what": "The cross section and rate for the ionisation of dicarbonyl(ethylcyclopentadienyl)(nitrosyl)molybdenum by electrons, with its polarisability, in the gas", "formula": "C9H9MoNO3", "ligands": {"EtCp": "ethylcyclopentadienyl", "CO": "carbonyl", "NO": "nitrosyl"}, "about": "Each species is calculated as one molecule in vacuum, in its lowest form found. Molecules are chosen to fill series, and some have never been made.", "series": ["The ions of Mo(CO)2(NO)X, in the gas", "The ions of Mo(EtCp)(CO)ₙ(NO), in the gas"], "method": {"structure": "The lowest form found of the neutral, a singlet, from starts that the learned potential OrbMol-v2 proposed. It was relaxed in ωB97X-D3(BJ), in PySCF.", "cross_section": "The binary-encounter-Bethe (BEB) model of Kim and Rudd (Phys. Rev. A 50, 3954), a formula with no fitted constant, on the binding and kinetic energies of Hartree–Fock orbitals from PySCF 2.15.1. Those are in def2-TZVP. The level with the largest share (89%) of the orbital that ωB97X-D3(BJ)'s ion lacks is moved to ωB97M-V's vertical ionisation energy, as is any that lies above that, and the others keep Hartree–Fock's energies, which are often too deep. The rates depend strongly on those levels, so they're rougher than the peak. It's the total over all the ions that a collision gives, but leaves out excitation followed by autoionisation. Orbitals of like energies are listed together. Atoms beyond Ne have that basis uncontracted, and SBKJC core potentials, after Huo and Kim (Chem. Phys. Lett. 319, 576). Ionisation from those cores is left out.", "on_G₀W₀'s_levels": "The same sum, on ωB97X-D3(BJ)'s orbitals in that basis, with their binding energies from PySCF's G₀W₀ (density-fitted, by analytic continuation), and with no level moved. Each estimates a band of the photoelectron spectrum, without spin–orbit coupling, though beyond about 20 eV a real band often breaks up into satellites. Levels that DFT puts deeper than 40 eV only keep DFT's energies, and are marked so. A level's make-up is Löwdin's, in the free atoms' orbitals.", "dipole_and_polarisability": "ωB97M-V without its VV10 term, in PySCF, with all electrons in x2c-TZVPPall and diffuse functions. The polarisability is the electronic part alone, from the dipole in small static fields."}, "checks_against_measurements": ["On 1 measured peak cross section of a transition metal's compound, BEB on Hartree–Fock's levels is off by 0.30 Å² (2.0%), but that is too few to judge. BEB on G₀W₀'s levels is off by 9.7%.", "The rates, and the cross sections away from the peak, aren't checked.", "On 23 measured first photoelectron bands of transition metals' compounds (mostly closed shells), G₀W₀ is off by a mean of 0.25 eV (2.6%) and at most 0.7 eV, which passes the limit of 5% that was set beforehand. Their deeper levels aren't checked.", "On 16 measured polarisabilities (of hydrides, halides, three metallocenes and OsO4), ωB97M-V is off by a mean of 0.31 Å³ (3.6%), which passes the limit of 6% that was set beforehand, as do its trends. It had no case like this one, so this counts as unchecked."], "doubts": ["Some of these results are doubtful; see the notes after them."], "vertical_ionisation_energy_eV": {"ωB97M-V": 7.63, "PBE0-D3(BJ)": 7.71, "r²SCAN-D4": 7.73, "B2GP-PLYP-D3(BJ)": 8.41}, "Hartree–Fock_orbitals_[binding_eV,kinetic_eV,electrons]": [[8.6, 45.7, 4, "moved to the ionisation energy"], [8.9, 49.1, 2], [10.2, 35.3, 4], [13.7, 32.3, 4], [14.0, 35.2, 2], [14.9, 30.4, 2], [15.1, 35.6, 2], [15.6, 34.6, 4], [16.3, 32.1, 2], [16.9, 42.0, 2], [16.9, 51.2, 6], [17.4, 49.5, 4], [17.8, 44.1, 4], [18.2, 51.3, 2], [19.0, 64.2, 2], [19.2, 31.9, 2], [20.4, 32.3, 2], [21.0, 36.0, 2], [21.7, 67.9, 4], [23.6, 36.0, 2], [25.3, 72.9, 2], [26.7, 40.8, 4], [29.1, 36.6, 2], [32.7, 38.5, 2], [40.7, 77.3, 4], [41.9, 75.0, 2], [50.9, 49.2, 6], [82.0, 32.7, 2], [307.0, 436.0, 18], [428.1, 602.3, 2], [561.5, 794.5, 6]], "BEB_cross_section_Å²": {"8 eV": 0.14, "10 eV": 1.1, "12 eV": 2.54, "15 eV": 4.68, "20 eV": 9.53, "30 eV": 18.1, "50 eV": 25.8, "70 eV": 28.0, "100 eV": 27.8, "200 eV": 22.8, "500 eV": 13.7, "1000 eV": 8.4}, "its_peak": {"eV": 81, "Å²": 28.2}, "BEB_rate_coefficient_for_Maxwellian_electrons_m³_per_s": {"kT = 2 eV": {"value": 1.3e-15, "with_the_methods'_highest_and_lowest_ionisation_energies": [9.6e-16, 1.3e-15]}, "kT = 3 eV": {"value": 7.7e-15, "with_the_methods'_highest_and_lowest_ionisation_energies": [6.2e-15, 7.7e-15]}, "kT = 5 eV": {"value": 4e-14, "with_the_methods'_highest_and_lowest_ionisation_energies": [3.6e-14, 4e-14]}, "kT = 10 eV": {"value": 1.9e-13, "with_the_methods'_highest_and_lowest_ionisation_energies": [1.8e-13, 1.9e-13]}}, "on_G₀W₀'s_levels": {"G₀W₀_levels_[binding_eV,kinetic_eV,electrons,make-up]": [[7.7, 46.1, 2, "57% Mo 4d, 22% C 2p"], [8.1, 51.7, 2, "34% Mo 4d, 32% O 2p"], [8.4, 53.6, 2, "49% Mo 4d, 34% O 2p"], [9.7, 36.1, 4, "70% C 2p"], [12.8, 34.1, 6, "69% C 2p, 27% H 1s"], [13.6, 35.3, 4, "76% C 2p"], [14.1, 35.9, 4, "70% C 2p, 20% H 1s"], [14.6, 41.1, 2, "49% C 2p"], [14.9, 43.2, 4, "43% C 2p, 26% O 2p"], [15.1, 53.4, 6, "62% O 2p, 27% C 2p"], [15.4, 50.6, 6, "48% O 2p, 26% N 2p"], [15.9, 34.1, 2, "55% C 2p"], [16.2, 64.6, 2, "42% O 2p, 20% N 2p"], [17.3, 33.0, 2, "60% C 2p, 20% H 1s"], [18.2, 36.1, 2, "46% C 2p, 22% H 1s"], [18.3, 63.1, 2, "43% O 2p"], [18.5, 47.6, 2, "33% C 2p, 24% C 2s"], [18.5, 55.7, 2, "30% O 2p, 24% C 2s"], [20.8, 37.2, 2, "37% C 2s, 31% C 2p"], [20.9, 73.8, 2, "35% N 2s, 22% O 2s"], [22.9, 41.6, 4, "53% C 2s, 28% C 2p"], [25.1, 37.4, 2, "59% C 2s, 20% C 2p"], [27.5, 39.1, 2, "63% C 2s, 23% C 2p"], [34.1, 78.5, 4, "57% O 2s"], [35.0, 76.3, 2, "46% O 2s, 26% N 2s"], [45.2, 49.3, 6, "96% Mo 4p", "DFT's"], [72.2, 33.0, 2, "93% Mo 4s", "DFT's"], [280.9, 435.4, 18, "99% C 1s", "DFT's"], [396.0, 601.4, 2, "100% N 1s", "DFT's"], [524.8, 793.7, 6, "100% O 1s", "DFT's"]], "BEB_cross_section_Å²": {"8 eV": 0.0641, "10 eV": 1.09, "12 eV": 2.6, "15 eV": 5.3, "20 eV": 11.9, "30 eV": 21.8, "50 eV": 30.2, "70 eV": 32.3, "100 eV": 31.9, "200 eV": 25.8, "500 eV": 15.4, "1000 eV": 9.43}, "its_peak": {"eV": 78, "Å²": 32.5}, "BEB_rate_coefficient_for_Maxwellian_electrons_m³_per_s": {"kT = 2 eV": 1.4e-15, "kT = 3 eV": 8.6e-15, "kT = 5 eV": 4.7e-14, "kT = 10 eV": 2.3e-13}, "agreement": "Its first level, at 7.66 eV, is within 1% of ωB97M-V's vertical ionisation energy. Its peak is 15% above that on Hartree–Fock's levels, and its rate at kT = 3 eV is 12% above theirs."}, "in_ωB97M-V": {"dipole_moment_D": 3.93, "mean_polarisability_Å³": 24.0}, "atoms_in_ωB97X-D3(BJ)_Å": "Mo 0.000 0.000 0.000; C -2.146 -0.229 0.941; C -2.317 0.087 -0.437; C -3.046 1.275 -1.012; C -3.068 2.505 -0.108; C -1.754 -0.992 -1.193; C -1.251 -1.967 -0.276; C -1.491 -1.496 1.040; H -2.466 0.386 1.781; H -2.598 1.528 -1.987; H -4.082 0.959 -1.229; H -3.593 2.301 0.838; H -3.588 3.340 -0.602; H -2.047 2.837 0.137; H -1.756 -1.072 -2.280; H -0.776 -2.911 -0.541; H -1.224 -2.008 1.964; C 0.276 1.649 -1.076; O 0.382 2.611 -1.692; C 1.593 -0.818 -0.879; O 2.497 -1.318 -1.376; N 0.999 0.638 1.342; O 1.609 1.041 2.250", "notes_on_the_results": {"doubts": ["The double hybrid lies 0.69 eV outside the other functionals' range for the vertical ionisation energy. Either side may be wrong, as where one determinant describes a species badly.", "In the reference determinant of B2GP-PLYP-D3(BJ), Mo(EtCp)(CO)2(NO)⁺ at the neutral's structure is a mixture of spins (⟨S²⟩ is 1.23, against 0.75 for a pure doublet), which makes B2GP-PLYP-D3(BJ) less sure."]}, "run_times": ["ωB97X-D3(BJ) relaxations of a neutral species, with its vibrations, and its single points in four functionals and with spin–orbit coupling, and its ions at that structure, its Hartree–Fock orbitals and its dipole in small fields, in PySCF (23 atoms): 2,285 s on 16 vCPUs (AMD EPYC).", "ωB97X-D3(BJ) single points of a neutral and its cation, with the neutral's Hartree–Fock orbitals and G0W0 levels, in PySCF (23 atoms): 715 s on 16 vCPUs (AMD EPYC)."]}